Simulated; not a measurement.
{"formula": "VPd8Cu2", "space_group": "C2/m", "property": "relaxed structure and formation energy", "method": {"name": "r²SCAN", "program": "dft", "known_error": "On magnetic metals in our tests, it missed measured formation enthalpies by 0.08 eV per atom and volumes by 2% on average. Its competing phases and elements may have used any of our builds. Put on one zero, their energies agreed within 0.13 meV per atom in nine of ten, but about one magnetic run in fifty ended in another state."}, "notes": ["A learned potential took the relaxation's first steps, and DFT finished it. No distortion of lower symmetry was looked for, except any that an order of spins or orbitals brings, so the crystal may be unstable against one.", "The hull is built from a list of measured and predicted phases of these elements, in the same method. Most of those were relaxed by a learned potential and then loosely by DFT, which in a few left the potential's cell as it was.", "In our tests the cohesive energies of 22 transition metals missed by 0.4 eV per atom on average, and a compound carries its elements' errors in proportion.", "The states at the Fermi level are averaged over about 0.1 eV.", "A label such as Pd1 counts that element's sites, in the structure's order.", "The formation energy is relative to bcc V, fcc Pd (ferromagnetic in r²SCAN, unlike the real metal; the moments lower that metal by about 10 meV per Pd atom) and fcc Cu.", "Our list of phases has no other structure of this formula, so none was compared.", "r²SCAN can give a metal moments that are too large, or that the real one lacks, and can choose the wrong order."], "values": {"formation_energy_eV_per_atom": -0.154, "energy_above_hull_meV_per_atom": 20, "cohesive_energy_eV_per_atom": 4.27, "band_gap_eV": 0.0, "states_at_fermi_level_per_eV_per_atom": 0.8, "unenhanced_sommerfeld_coefficient_mJ_per_K2_per_mol_of_atoms": 1.89, "density_g_per_cm3": 10.94, "volume_Å3_per_atom": 14.2, "magnetic_order": "ferromagnetic", "kind_of_order_is_decided_in_this_method": true, "net_moment_μB_per_formula_unit": 0.97, "dimensions_of_bonding": 3, "is_polar": false, "nearest_neighbours_Å": {"Pd–Cu": 2.64, "V–Pd": 2.67, "Pd–Pd": 2.69}, "neighbours": {"V": "12 Pd at 2.67 to 2.74 Å [cuboctahedron]", "Pd1": "3 Cu (1 at 2.64 and 2 at 2.67 Å), 8 Pd at 2.70 to 2.83 Å and 1 V at 2.70 Å [cuboctahedron]", "Pd2": "1 V at 2.67 Å, 3 Cu (1 at 2.67 and 2 at 2.77 Å) and 8 Pd (2 at 2.71, 5 at 2.72 and 1 at 2.73 Å) [cuboctahedron]", "Pd3": "3 Cu (1 at 2.66 and 2 at 2.70 Å), 7 Pd at 2.69 to 2.72 Å and 2 V at 2.74 Å [cuboctahedron]", "Pd4": "9 Pd at 2.69 to 2.79 Å, 1 Cu at 2.70 Å and 2 V at 2.72 Å [cuboctahedron]", "Cu": "10 Pd at 2.64 to 2.77 Å and 2 Cu at 2.75 Å [cuboctahedron]"}, "shortest_distances_of_other_pairs_Å": {"V–Cu": 3.79, "V–V": 3.9}, "lowest_mixture_of_other_formulas": [{"formula": "PdCu", "space_group": "Pm-3m", "share_of_atoms": 0.364, "formation_energy_eV_per_atom": -0.124, "structure_is_from": "the Materials Project"}, {"formula": "VPd5", "space_group": "Cmmm", "share_of_atoms": 0.364, "formation_energy_eV_per_atom": -0.224, "structure_is_from": "Alexandria"}, {"formula": "VPd8", "space_group": "I4/mmm", "share_of_atoms": 0.273, "formation_energy_eV_per_atom": -0.173, "structure_is_by_analogy": true}], "energy_above_that_mixture_meV_per_atom": 20}, "structure": {"cell": {"a": 13.706, "b": 3.904, "c": 6.077, "beta": 106.12}, "sites": [["V", "2a", 0, 0, 0], ["Pd", "4i", 0.0956, 0, 0.4532], ["Pd", "4i", 0.1807, 0, 0.9153], ["Pd", "4i", 0.3616, 0, 0.8128], ["Pd", "4i", 0.455, 0, 0.2686], ["Cu", "4i", 0.2738, 0, 0.3644]], "relaxed_in": "r²SCAN", "before_relaxation": {"source": "a calculated one from the Alexandria database", "space_group": "C2/m", "cell": {"a": 13.854, "b": 3.944, "c": 6.133, "beta": 105.95}, "sites": [["V", "2a", 0, 0, 0], ["Pd", "4i", 0.0946, 0, 0.4511], ["Pd", "4i", 0.1803, 0, 0.9149], ["Pd", "4i", 0.3629, 0, 0.8158], ["Pd", "4i", 0.4552, 0, 0.2676], ["Cu", "4i", 0.2737, 0, 0.3648]]}}, "run_times": {"relaxation_and_ground_state": ["The learned potential PET-OMat, first guess at the structure, which DFT may not use (11 atoms): 8 s on 4 vCPUs (AMD EPYC).", "r²SCAN single point, 2 runs (11 atoms): 17 s (72 k-points, spin-polarised) and 18 s (336 k-points, light settings) on 4 vCPUs (AMD EPYC).", "r²SCAN single point, 14 runs (spin-polarised): from 17 s (11 atoms, 384 k-points, light settings) to 3.2 min (44 atoms, 160 k-points) on 16 vCPUs, summing to 15 min.", "r²SCAN relaxation (11 atoms, 240 k-points, spin-polarised, 5 steps): 25 s on 16 vCPUs (AMD EPYC).", "r²SCAN single point with band energies (11 atoms, 640 k-points, bands at 404 k-points, spin-polarised): 61 s on 16 vCPUs (AMD EPYC).", "Together these used 4.4 vCPU-hours."]}}